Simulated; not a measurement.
{"step": "SiCl4* → SiCl3* + Cl*", "face": "C54-TiSi₂(111)", "about": "Part of a network of reactions for the thermal atomic layer deposition of TiSi2 on itself. The slab was cut from the crystal at rev-vdW-DF2's lattice (a = 4.805, b = 8.267, c = 8.541 Å), and is 6.9 Å thick, with its lowest 42% of atoms held and Si outermost. In rev-vdW-DF2 it had the lowest surface energy of 26 endings of 9 low-index faces that aren't polar, each in its smallest cell, at chemical potentials midway between those of the film's equilibria with its two neighbouring solids. In rev-vdW-DF2's tests of this slab with Cl, CO and an adatom, a finer k-mesh than the energies' moved an energy of adsorption by up to 0.01 eV (1.1%), a wider cell (where the site was the same) by 0.006 eV (0.5%), and more held layers by 0.04 eV (3.5%), where the percentages are of those energies' mean size. The film is taken to be this form of the crystal, though it may grow in another, or be amorphous.", "method": "Plane-wave PAW DFT in our DFT code. rev-vdW-DF2 made the structures and vibrations, from starts that learned potentials proposed, and r²SCAN+rVV10, optB88-vdW and RPBE are single points on those structures. optB88-vdW is close kin to rev-vdW-DF2, so their agreement shows little, and RPBE has no dispersion, so it binds large fragments too weakly. A star marks what is adsorbed. Each fragment is alone in its cell on a clean face, where a film that grows is crowded and rough. Energies are electronic, with no zero-point energy unless they say so. The slab is Ti24Si48, with its lowest 30 atoms held, in a cell of 1.36 nm² by 25 Å, with a dipole correction. Its k-mesh is 2×2 shifted for structures and 3×3 for energies, which are extrapolated from a Gaussian smearing of 0.2 eV. Each energy had a search for lower electronic states. rev-vdW-DF2's also tested for a magnet, and the other methods have spin only where it found one. Wavenumbers are with the slab held still, so by the reduced mass the stretch of a bond to one of its atoms is too low, by up to about half where that atom is much the lighter. Reactants and products are each at their lowest found, and apart, from runs that aren't among those timed here. For a metal complex that any cycle doses, a whole silane, H2, O2, O3 and N2O, that is only among the forms in which it lands from the gas. Free molecules and solids were relaxed in rev-vdW-DF2 too, in cells and meshes of their own, and each method has one cutoff for them and the slab. Atoms count as bonded within 1.22 times the sum of their covalent radii plus 0.1 Å, and hollows of different stacking aren't told apart.", "search": "The learned potential PET-MAD began 18 scans and 40 guesses with the bonds half made, and refined the lowest, which it also tried at 24 other places. Another learned potential climbed from 32 copies of the lowest tops. DFT tried 3 of the lowest paths, and a lower one may exist. Moves between sites and conformers are taken to be faster than the step. One calculator jumped between all these structures, which is the likely cause of any warning on its trajectory's energy.", "known_errors": ["Against 15 barriers of small molecules on Ru, Rh, Ir and NiAl, derived from measurements (three are those of functionals that match molecular beams, one of them RPBE), the mean absolute error was 0.41 eV (46% of the mean size) in rev-vdW-DF2, 0.50 (55%) in r²SCAN+rVV10, 0.35 (39%) in optB88-vdW and 0.16 (18%) in RPBE. On average rev-vdW-DF2 put the 7 from the gas 0.56 eV (77%) too low, the 5 splittings on the surface 0.29 eV (31%) too low and the 3 recombinations 0.28 eV (22%) too high. In rev-vdW-DF2, 29 differences between them of over 0.2 eV (0.87 on average) were 58% off, and 86% had the right sign. So rev-vdW-DF2 missed our pass mark (0.2 eV and 25%, with differences under 50% off and 85% right in sign). RPBE met it. Trends between faces are barely tested. No measured case had a halogen, a precursor or a large ligand, or was on Mo or a silicide.", "A random 162 steps were searched again on PET-MAD alone, about three times as hard and from another seed. In rev-vdW-DF2 its top was over 0.1 eV lower (about 14% of a typical barrier) in 24, and that much higher in 11. Only 10 of the lower ones were converged saddles that lead to the products, and those were at most 0.5 eV lower.", "As a test of the program alone, VASP made r²SCAN+rVV10 single points on the same structures for 1099 steps of smaller fragments without spin. Its barriers differed from our DFT code's by a mean 0.004 eV (0.6% of their mean size), and by at most 0.03."], "outcome": "The top is a saddle that was converged on DFT's forces, with a negative curvature along its mode. DFT relaxations from its two sides gave the structures before and after it. Those could stop at 0.05 eV/Å, so either may be a shelf and no true minimum.", "top_above_the_reactants_eV": {"rev-vdW-DF2": 0.61, "r²SCAN+rVV10": 0.75, "optB88-vdW": 0.66, "RPBE": 0.91, "range": "0.30 eV, 41% of their mean size (0.14 eV without RPBE)"}, "top_above_the_free_molecule_eV": {"rev-vdW-DF2": 0.22, "r²SCAN+rVV10": 0.36, "optB88-vdW": 0.17, "RPBE": 1.13, "range": "0.96 eV, 204% of their mean size (0.19 eV without RPBE)", "signs": "agree"}, "reaction_energy_eV": {"rev-vdW-DF2": -0.74, "r²SCAN+rVV10": -0.6, "optB88-vdW": -0.65, "RPBE": -0.22, "range": "0.52 eV, 94% of their mean size (0.14 eV without RPBE)", "signs": "agree"}, "rates": {"about": "By transition-state theory, at kT/h over the highest in free energy of the top and the two sides, with no tunnelling, diffusion or count of equivalent paths. Where two fragments meet, a constant is per site, and is to be multiplied by both coverages. The adsorbate's atoms vibrate harmonically on a rigid slab, with imaginary modes and those under 50 cm⁻¹ raised to that, which understates the entropy of what is loosely bound.", "°C": [200, 300, 400], "forward": {"rev-vdW-DF2_zero_point_change_to_the_top_eV": -0.03, "rev-vdW-DF2_prefactor_over_the_top_at_300_°C_per_s": "1.7e+12", "log10_rate_constant_per_s": {"rev-vdW-DF2": [6.1, 7.2, 8.0], "r²SCAN+rVV10": [4.6, 5.9, 6.9], "optB88-vdW": [5.5, 6.7, 7.6], "RPBE": [2.8, 4.4, 5.6], "range": [3.3, 2.8, 2.4], "range_without_RPBE": [1.5, 1.3, 1.1]}}, "backward": {"rev-vdW-DF2_zero_point_change_to_the_top_eV": 0.0, "rev-vdW-DF2_prefactor_over_the_top_at_300_°C_per_s": "2.2e+12", "log10_rate_constant_per_s": {"rev-vdW-DF2": [-2.0, 0.5, 2.3], "r²SCAN+rVV10": [-2.0, 0.5, 2.3], "optB88-vdW": [-1.6, 0.8, 2.5], "RPBE": [0.2, 2.3, 3.8], "range": [2.2, 1.8, 1.5], "range_without_RPBE": [0.4, 0.3, 0.2]}}, "from_the_gas": {"about": "Of an ideal gas that is trapped at every collision, and then either leaves or takes this step, on 15 sites a nm².", "collisions_per_site_and_s_at_10_Pa": [6200.0, 5600.0, 5200.0], "log10_chance_per_collision": {"rev-vdW-DF2": [-6.2, -5.6, -5.1], "r²SCAN+rVV10": [-7.6, -6.7, -6.1], "optB88-vdW": [-5.6, -5.1, -4.7], "RPBE": [-15.8, -13.5, -11.9], "range": [10.2, 8.4, 7.2], "range_without_RPBE": [2.0, 1.6, 1.4]}}}, "in_rev-vdW-DF2": {"apart": {"SiCl4*": "no bond to the slab", "Cl*": "Cl to 1 Si and 1 Ti", "SiCl3*": "Si to 1 Si and 1 Ti"}, "along_the_path": {"before": {"eV_against_the_top_on_the_structures_mesh": -0.57, "parting_Si2–Cl4_Å": 2.04, "bonded": "no bond to the slab"}, "top": {"eV_against_the_top_on_the_structures_mesh": 0.0, "parting_Si2–Cl4_Å": 2.25, "bonded": "Si to 1 Si; Cl to 1 Ti"}, "after": {"eV_against_the_top_on_the_structures_mesh": -0.98, "parting_Si2–Cl4_Å": 3.99, "bonded": "Si to 1 Si; Cl to 1 Si and 1 Ti"}}, "at_the_top": {"bonds_to_the_slab_Å": {"Si2–Si(s)": [2.75], "Cl4–Ti(s)": [2.63]}, "own_bonds_Å": {"Cl1–Si2": 2.09, "Si2–Cl3": 2.08, "Si2–Cl4": 2.25, "Si2–Cl5": 2.08}, "bader_charge_e": -0.39, "bader_charges_e": {"Cl1": -0.72, "Si2": 2.44, "Cl3": -0.71, "Cl4": -0.68, "Cl5": -0.72}, "work_function_eV": {"clean": 4.68, "with_it": 5.19}, "d_band_centre_of_the_bonded_atoms_when_clean_eV": 1.13, "largest_move_of_a_slab_atom_Å": 0.13, "wavenumbers_cm-1": "72i 19 24 47 69 71 117 137 171 200 224 265 434 485 530", "structure_Å": "Cl1 0.00 0.00 2.75; Si2 -2.08 -0.16 2.72; Cl3 -2.40 -0.93 4.63; Cl4 -3.09 -1.93 1.77; Cl5 -3.15 1.62 2.85; Si(s) -1.91 0.35 0.02; Ti(s) -3.16 -1.85 -0.87"}}, "notes": ["SiCl4* is taken as it lands from the gas, with no full bond from its Si to the slab. A form with one may be much lower, and may be the one in which it lands on another face.", "In RPBE the reactant lies above the free molecule at this structure, so that method's rates here mean little."], "run_times": ["a search for a fragment's poses with the learned potential PET-MAD (77 atoms): 697 s on 16 vCPUs (AMD EPYC).", "a search for a step's saddles with the learned potential PET-MAD (77 atoms): 1,128 s on 16 vCPUs (AMD EPYC).", "rev-vdW-DF2 search for a saddle and its ends in our DFT code, with the learned potential PET-MAD choosing the steps, 2 runs (77 atoms): 576 to 845 s each on 16 vCPUs (AMD EPYC).", "rev-vdW-DF2 relaxation of a slab in our DFT code (72 atoms): 25 s on 16 vCPUs (AMD EPYC).", "rev-vdW-DF2 single point on a slab in our DFT code, with a search for lower electronic states, 3 runs (72 to 77 atoms): 14 to 272 s each on 16 vCPUs (AMD EPYC).", "r²SCAN+rVV10 single point on a slab in our DFT code, with a search for lower electronic states, 2 runs (72 to 77 atoms): 85 to 115 s each on 16 vCPUs (AMD EPYC).", "optB88-vdW single point on a slab in our DFT code, with a search for lower electronic states, 2 runs (72 to 77 atoms): 27 to 44 s each on 16 vCPUs (AMD EPYC).", "RPBE single point on a slab in our DFT code, with a search for lower electronic states, 2 runs (72 to 77 atoms): 19 to 36 s each on 16 vCPUs (AMD EPYC).", "searches for saddles and their ends with a learned potential, and not DFT (77 atoms): 14 s on one shared H100.", "rev-vdW-DF2 force constants of an adsorbate by finite differences in our DFT code (77 atoms): 574 s on 16 vCPUs (AMD EPYC)."]}